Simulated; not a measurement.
{"formula": "ZrRuGa5", "space_group": "P4/mmm", "property": "Bader charges", "method": {"name": "r²SCAN, with Bader's analysis of the density", "program": "our DFT code", "known_error": "In our tests on over 100 crystals, our DFT code's and VASP's mean charges of an element differed by 0.01 e in the median, and by about 0.3 e at most, in perchlorates, where our DFT code's match a calculation with all the electrons."}, "notes": ["Sites are numbered by element in the order of the structure's list, and are given only where an element's atoms differ by 0.05 e or more.", "A Bader charge is not an oxidation state: in a salt it's usually smaller, and in an alloy it also counts how the atoms share the space.", "Our own script averages the atoms' charges, and gives any maximum of the density on a bond between two like atoms of a non-metal or metalloid to those atoms.", "Electrons between the atoms, as in an electride, count as an atom's unless the density has a maximum there."], "structure": {"cell": {"a": 4.183, "c": 6.746}, "sites": [["Zr", "1a", 0, 0, 0], ["Ru", "1b", 0, 0, 0.5], ["Ga", "1c", 0.5, 0.5, 0], ["Ga", "4i", 0, 0.5, 0.299]], "relaxed_in": "r²SCAN", "starting_structure": "a calculated one from the Alexandria database"}, "values": {"mean_charges_e": {"Zr": 1.37, "Ru": -0.96, "Ga": -0.08}, "charges_of_unlike_sites_e": {"Ga1": -0.52, "Ga2": 0.03}, "mean_basin_volumes_Å3": {"Zr": 14.9, "Ru": 18.9, "Ga": 16.9}}, "ground_state": {"method": "r²SCAN", "program": "our DFT code", "energy_above_hull_meV_per_atom": 32, "magnetic_order": "none"}, "run_times": {"this_property": ["Our DFT code, r²SCAN single point with Bader charges (7 atoms, 720 k-points): 30 s on 4 vCPUs (AMD EPYC)."]}}